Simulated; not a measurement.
{"formula": "LiFeGaF6", "space_group": "P4_2nm", "property": "magnetic ground state among collinear orders", "method": {"name": "r²SCAN+U (U = 2.5 eV on Fe)", "program": "dft", "known_error": "On oxides and halides with a U in our tests, it told rightly whether a magnet has a net moment or is an antiferromagnet in 158 of 184, missed measured ordered moments by 0.3 μB on average, and gave an order to 10 of 11 that really have none. Its competing phases and elements may have used any of our builds. Put on one zero, their energies agreed within 0.13 meV per atom in nine of ten, but about one magnetic run in fifty ended in another state."}, "notes": ["The moments are spins alone, and a site's is that within a sphere whose radius is about 0.4 of its atom's shortest bond.", "A label such as F1 counts that element's sites, in the structure's order.", "In our tests on five chlorides and bromides, the gap in r²SCAN with a U was up to 1.5 eV too narrow. We have tested no fluoride, whose gap may be several eV too narrow."], "caution": "Some of these results are doubtful; see the notes after them.", "structure": {"cell": {"a": 4.63, "c": 9.223}, "sites": [["Li", "2a", 0, 0, 0], ["Fe", "2a", 0, 0, 0.3293], ["Ga", "2a", 0, 0, 0.6626], ["F", "4c", 0.1915, 0.1915, 0.8191], ["F", "4c", 0.1954, 0.1954, 0.5103], ["F", "4c", 0.2122, 0.2122, 0.1596]], "relaxed_in": "r²SCAN+U (U = 2.5 eV on Fe)", "starting_structure": "a calculated one from the Alexandria database"}, "values": {"magnetic_order": "antiferromagnetic", "kind_of_order_is_decided_in_this_method": false, "net_moment_μB_per_formula_unit": 0.0, "site_moments_μB": {"Fe": [3.48, -3.48], "F1": [0.03, -0.03]}, "list_of_orders": [{"order": "the ground state's order (spins opposed in half of the Fe–Fe pairs at 4.63 Å and half at 5.66 Å)", "energy_meV_per_magnetic_atom": -0.4}, {"order": "parallel spins", "energy_meV_per_magnetic_atom": 0}, {"order": "spins opposed in all of the Fe–Fe pairs at 4.63 Å and half at 5.66 Å", "energy_meV_per_magnetic_atom": 0.1}, {"order": "spins opposed in none of the Fe–Fe pairs at 4.63 Å and half at 5.66 Å", "energy_meV_per_magnetic_atom": 0.2}]}, "ground_state": {"method": "r²SCAN+U", "program": "dft", "energy_above_hull_meV_per_atom": 0}, "notes_on_the_results": {"notes": ["By their coarse meshes of k-points, the list's energies can be several meV off.", "The lowest orders that were compared lie within 1 meV per magnetic atom of each other, so in this method the crystal would order only below about 10 K, if at all, unless other pairs of spins couple more strongly.", "The magnetic order is undecided, since the lowest states are too close to rank with confidence. One of them has a net moment of 4.0 μB per formula unit, and the values are for another. Spins are opposed in half of the Fe–Fe pairs at 4.63 Å and in half at 5.66 Å. The spins form (100) layers 2.3 Å apart, two up and two down.", "This is the lowest state found from eight collinear starts. The list's distances and energies, per Fe, are from rougher runs with fewer k-points, on the structure relaxed from parallel spins. With the full k-points, and relaxed only where that promised a gain, this state lies 0.4 meV per Fe below parallel spins. Relaxing this order promised next to no gain, so its structure is the one to which the parallel start relaxed. The gap depends on the order: in r²SCAN+U and on the same k-points, another state, with a net moment of 4.0 μB per formula unit, has a gap that is 0.17 eV narrower. The list leaves out further states, from +0.4 up.", "The electrons with a U may settle in several states, and this is the lowest that a search found in this cell."]}}